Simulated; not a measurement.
{"formula": "V4O7", "space_group": "P-1", "property": "each d shell's own U and V, and the gap and moments with them", "method": {"name": "linear response for U and V, starting from the crystal as relaxed in r²SCAN+U (U = 1 eV on V)", "program": "dft", "settings": {"element": "V"}, "run_in": "PBEsol+U+V", "as_run": ["The DFT code calculated U and V by linear response in PBEsol, in the ground state's magnetic order and with no atom moved, and repeated that until they were self-consistent."], "by_quantity": ["band gap, spin moment of V: PBEsol with its own U and V"], "in_general": "U, the repulsion within a d shell, and V, that with the ligands' p shells, come from their occupations' response to shifted levels, self-consistently in PBEsol, on the ground state's structure and magnetic order. A U belongs to its functional and orbitals, here the 2+ ions'. Gaps missed measured ones by 0.7 eV on average. A 3d oxide's valence top can be falsely O p, as in LiCoO₂. The DFT code calculates the states, their responses and each U and V. Our own scripts take means, gaps and orbitals' shares from its outputs, and the middle of any V that it gives only as a range.", "caveats": ["U and V are calculated, but the orbitals on which they act were chosen here partly for giving gaps nearer to some measured ones, perhaps including this crystal's."]}, "notes": ["The DFT code calculated U and V by linear response in PBEsol, in the ground state's magnetic order and with no atom moved, and repeated that until they were self-consistent."], "values": {"mean_U_by_linear_response_in_eV": 6.5, "mean_V_to_the_ligands_by_linear_response_in_eV": 1.26, "band_gap_by_PBEsol+U+V_in_eV": 2.46, "largest_moment_of_an_atom_by_PBEsol+U+V_in_μB": 1.49, "d_share_of_the_valence-band_top_by_PBEsol+U+V_in_%": 39}, "structure": {"cell": {"a": 5.553, "b": 6.854, "c": 6.966, "alpha": 63.31, "beta": 71.54, "gamma": 76.48}, "sites": [["V", "2i", 0.193, 0.0972, 0.2565], ["V", "2i", 0.1868, 0.102, 0.7542], ["V", "2i", 0.2754, 0.6319, 0.5925], ["V", "2i", 0.2776, 0.6259, 0.0893], ["O", "2i", 0.03, 0.1689, 0.0155], ["O", "2i", 0.0852, 0.4001, 0.2513], ["O", "2i", 0.1656, 0.7726, 0.302], ["O", "2i", 0.2008, 0.944, 0.5727], ["O", "2i", 0.3576, 0.3294, 0.5929], ["O", "2i", 0.4041, 0.525, 0.8496], ["O", "2i", 0.4528, 0.8902, 0.8708]], "relaxed_in": "r²SCAN+U (U = 1 eV on V)", "starting_structure": "a measured one from the Crystallography Open Database"}, "notes_on_the_results": {"notes": ["U: V1 6.31, V2 6.54, V3 6.45 and V4 6.72 eV. V: V–O 1.42 eV at 1.74 Å and 0.88 to 0.93 eV at 2.15 Å, with 1.04 to 1.51 eV at lengths between.", "Raising the d levels of one V atom drives electrons out of its shell at 0.279 per eV with the potential held, and at 0.105 once the other electrons have responded, on average over the V atoms. U is roughly the difference of those two rates' reciprocals.", "Occupations of the natural d orbitals, out of 1: V1, 3.13 electrons, majority 0.98 × 2, 0.25, 0.21, 0.15 and minority 0.19, 0.16, 0.10, 0.05 × 2; V2, 3.00 electrons, majority 0.99, 0.36, 0.30, 0.25, 0.19 and minority 0.29, 0.25, 0.16, 0.14, 0.08; V3, 3.10 electrons, majority 0.98 × 2, 0.26, 0.21, 0.11 and minority 0.20, 0.17, 0.08, 0.05 × 2. The other atoms' are left out.", "Band gap: U and V give 2.46 eV, the same U alone gives 2.15 eV, and plain PBEsol gives none.", "Moments within atomic spheres, with U and V, with the same U alone and with neither, in turn: V1 1.49, 1.50 and 1.27; V2 0.83, 0.85 and 0.92; V3 1.49, 1.51 and 1.32; V4 0.89, 0.91 and 1.02 μB.", "Within 0.3 eV of the k-mesh's band edges, the valence band is 59% O p and 39% V d, and the conduction band 89% V d and 10% O p. Here d is counted on the 2+ ions' orbitals. So large a U sinks the filled d levels too far: the top came out mostly O p even in oxides whose real top is a 3d shell's, such as LiCoO₂, so this can't show whether the real top is d or p.", "The valence band's top has the majority spin, by 0.92 eV, and the conduction band's bottom has the majority spin, by 1.01 eV."]}, "run_times": {"this_calculation": ["PBEsol+U+V self-consistent Hubbard parameters by DFPT with ground states and bands (22 atoms, 2×2×2 k-mesh, 4-point q-mesh, spin-polarised): 14 min on 32 vCPUs (Intel Xeon)."]}}